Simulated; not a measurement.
{"formula": "BaIn2O4", "space_group": "P2_1/m", "property": "point defect", "of": {"defect": "O vacancy", "site": ["O", "2e", 0.6376, 0.25, 0.0693]}, "method": {"name": "HSE06 supercell at one k-point, with the atoms held where r²SCAN left them after a search in PBEsol, and corrected for its size", "program": "VASP 6.6.1, with our DFT code for the band gap and the permittivities, and pydefect 0.10.1 for the correction", "known_error": "Seven anion vacancies' levels were 0.5 eV from measured ones on average."}, "notes": ["The remaining notes are on the crystal's structure and ground state.", "The gap in r²SCAN is typically 20 to 30% too narrow, by our tests."], "caution": "Some of these results are doubtful; see the notes after them.", "structure": {"cell": {"a": 6.379, "b": 4.352, "c": 8.09, "beta": 101.19}, "sites": [["Ba", "2e", 0.2315, 0.25, 0.4267], ["In", "2e", 0.3457, 0.25, 0.8684], ["In", "2e", 0.8442, 0.25, 0.8883], ["O", "2e", 0.0396, 0.25, 0.6946], ["O", "2e", 0.1454, 0.25, 0.0702], ["O", "2e", 0.5593, 0.25, 0.6895], ["O", "2e", 0.6376, 0.25, 0.0693]], "relaxed_in": "r²SCAN", "starting_structure": "a calculated one from the Open Quantum Materials Database"}, "values": {"host_band_gap_eV": 3.7, "stable_charges": [2, 1, 0], "further_charges_may_be_stable": true, "transition_levels": [{"charges": "+2/+1", "above_valence_band_eV": 2.72, "below_conduction_band_eV": 0.99}, {"charges": "+1/0", "above_valence_band_eV": 2.84, "below_conduction_band_eV": 0.86}]}, "ground_state": {"method": "r²SCAN", "program": "our DFT code", "energy_above_hull_meV_per_atom": 0, "magnetic_order": "none"}, "notes_on_the_results": {"notes": ["Charges from +2 to 0 were calculated, in a supercell of 70 atoms whose images lie 10.2 Å apart. There, at one mean-value k-point, away from Γ, VASP relaxed eight defect structures with PBEsol, and then, with r²SCAN, the best at each charge that the defect held. A relaxation stops, often at its first step in the second functional, once it is predicted to gain under 4 meV more in the first or 8 meV in the second, and that gain is counted. One that runs out of steps may have up to 50 meV left. The size correction (after Kumagai and Oba) uses a static permittivity of 10.5 to 13.6 by axis. Of three sites it is on the one that is lowest at a charge of +2, by 0.60 and 0.66 eV in PBEsol. Its other charges were started only there, and on another site its levels may differ. Of the four sites that O has, only three were calculated.", "VASP then ran HSE06 on three of the defect's structures and on the perfect cell, with the atoms held. Those are the states that were stable in r²SCAN or might become so, and the hybrid hasn't tested any other charge. The valence-band top is the perfect cell's highest level, moved by r²SCAN's step from its k-point to the true top, and the gap of 3.7 eV is HSE06's by our DFT code.", "As the Fermi level rises through the gap, the defect's charge goes from +2 to +1, then 0. (+2/+1) lies 2.72 eV above the valence-band top and 0.99 eV below the conduction-band bottom. (+1/0) lies 2.84 eV above the valence-band top and 0.86 eV below the conduction-band bottom. No negative state was found to be stable in the gap.", "Counting from the valence-band top, the study from r²SCAN's energies, in the same gap, has (+2/+1) at 2.62 eV; (+1/0) at 2.81 eV.", "At a charge of +2, its 4 nearest In (at first 2.15 to 2.23 Å away) move about 0.2 Å outwards. At a charge of +1, with one unpaired electron and 50% of the atoms' spin on two In and three O, its 4 nearest In (at first 2.15 to 2.23 Å away) move about 0.1 Å outwards. At a charge of 0, its 4 nearest In (at first 2.15 to 2.23 Å away) move by up to 0.2 Å inwards.", "No run was made at a negative charge, since the search stops where PBEsol shows no level of the defect's own for more electrons, so such a state isn't ruled out.", "The charge +1 is stable by only 0.06 eV, which is within this method's error, so it may not be stable at all. HSE06 often makes so wide a gap too narrow, by a few tenths of an eV or, in the widest, by over 2 eV, so levels may lie further from one edge or both than is given, and one just inside the true gap may be missed."]}, "run_times": {"this_property": ["Our DFT code, r²SCAN single point (14 atoms, 48 k-points): 9 s on 4 vCPUs (AMD EPYC).", "Our DFT code, HSE06 single point with band energies (14 atoms, 50 k-points, bands at 1 k-point): 73 s on 16 vCPUs (AMD EPYC).", "Our DFT code, r²SCAN single point with band energies (14 atoms, 80 k-points, bands at 4 k-points): 11 s on 4 vCPUs (AMD EPYC).", "Our DFT code, r²SCAN DFPT Γ-point phonons, permittivity and Born charges with their ground state (14 atoms, 72 k-points, further k-points of its own for the field's response): 38 s on 16 vCPUs (AMD EPYC).", "pydefect, finite-size charge corrections, 10 runs: 2 to 4 s each on 4 vCPUs, summing to 27 s.", "Its runs, timed or not, include those on the perfect crystal, and the semilocal search for the defect's structures."]}}